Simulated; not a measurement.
{"formula": "CsNO3", "space_group": "Pmmn", "property": "band gap", "method": {"name": "HSE06, without phonons or spin–orbit coupling, but for the values that name the coupling", "program": "dft"}, "notes": ["The nitrate ion also absorbs light near 4.1 eV, by an excitation within the ion, which a band gap leaves out (in water at 303 nm: Holliman et al., 2017, Sci. Rep. 7, 11105).", "Coordinates of k are in the reciprocal axes of the conventional cell."], "values": {"band_gap_eV": 5.23, "gap_type": "direct", "valence_top_at": "zone-boundary point k = (0, 0, 0.5)", "conduction_bottom_at": "zone-boundary point k = (0, 0, 0.5)", "least_direct_gap_eV": 5.23, "band_gap_with_spin_orbit_eV": 5.23}, "structure": {"origin_choice": 2, "cell": {"a": 5.591, "b": 6.173, "c": 5.087}, "sites": [["Cs", "2a", 0.25, 0.25, 0.0991], ["N", "2b", 0.25, 0.75, 0.4921], ["O", "2b", 0.25, 0.75, 0.245], ["O", "4e", 0.25, 0.5741, 0.6153]], "relaxed_in": "r²SCAN", "starting_structure": "a calculated one from the Materials Project"}, "ground_state": {"method": "r²SCAN", "program": "dft", "energy_above_hull_meV_per_atom": 0, "band_gap_eV": 3.73, "magnetic_order": "none"}, "notes_on_the_results": {"notes": ["Spin–orbit coupling doesn't change the gap in r²SCAN on this structure, and so is taken not to change HSE06's."], "on_the_method": {"known_error": "In our tests on crystals other than halides to which it gave 4 to 6 eV, HSE06 missed 14 measured band gaps by 0.4 eV on average, nearly always too narrow, and 28 edges of absorption by as much, either way."}}, "run_times": {"this_property": ["HSE06 single point with band energies (10 atoms, 36 k-points, bands at 7 k-points): 11 s on 16 vCPUs (AMD EPYC).", "r²SCAN+SOC single point with band energies (10 atoms, 54 k-points, with a search for the band edges over many further k-points): 11 s on 16 vCPUs (AMD EPYC).", "Together these used 5.9 vCPU-minutes.", "Of these, the runs added for a study of the band edges with spin–orbit coupling (methods run: r²SCAN+SOC) used 2.9 vCPU-minutes.", "A calculation may also rest on runs that weren't added for it."]}}